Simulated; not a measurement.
{"formula": "YZnAl2", "space_group": "Cmcm", "property": "optical response and colour of a metal", "method": {"name": "r²SCAN", "program": "dft", "known_error": "In our tests on 21 metals, its reflectance near 633 nm missed the measured one by 4 percentage points in the median, but by 19 to 28 in copper, TiN and AuAl₂, and in an earlier test by 38 in VN."}, "notes": ["The spectrum is that of independent particles, without local fields or spin–orbit coupling. The free electrons' damping isn't calculated, but taken as 0.1 eV. The transitions between bands are smeared by 0.1 eV, and their lifetimes, which would smooth peaks and dips, are left out.", "A reflectance is a flat surface's at normal incidence, and the colour is that of its mirror reflection in daylight. They and ε are means over polarisations. The film is free-standing and has that mean ε, and the sunlight is AM1.5G. The sphere is far smaller than the wavelength, and a value for a range is a mean over photon energy. The dip is the lowest clear local minimum from 390 to 750 nm, and its place is only rough.", "The lowest plasmon is taken as the first energy at which ε₁ rises through zero with an ε₂ under 2, or under 5 if that zero is sharp. The strongest peak of energy loss can lie far higher. Over 8 eV ε₁ often grazes zero, so the plasmon can be many eV wide, and another zero could have counted. Its energy hasn't been tested against measurement."], "structure": {"cell": {"a": 4.296, "b": 10.433, "c": 6.828}, "sites": [["Y", "4c", 0, 0.0815, 0.25], ["Zn", "4c", 0, 0.7921, 0.25], ["Al", "8f", 0, 0.3771, 0.0581]], "relaxed_in": "r²SCAN", "starting_structure": "a calculated one from the Alexandria database"}, "values": {"unscreened_plasma_energy_of_free_electrons_eV": 4.04, "least_unscreened_plasma_energy_over_polarisations_eV": 3.85, "polarisation_of_plasmon_and_onset": "along a", "lowest_plasmon_eV": 14.17, "interband_onset_eV": null, "reflectance_percent": {"450 nm": 57, "550 nm": 52, "633 nm": 55, "650 nm": 55}, "permittivity_at_633_nm": {"ε1": 1.9, "ε2": 23}, "dip_in_reflectance": {"wavelength_nm": 550, "reflectance_percent": 52}, "interband_ε2": {"0.5 eV": 48, "0.75 eV": 48, "1 eV": 35, "1.25 eV": 30, "1.5 eV": 25, "2 eV": 22, "3 eV": 23, "5 eV": 7.0}, "colour_CIELAB": {"L*": 78, "a*": 3, "b*": -4, "C*": 5}, "sunlight_absorbed_by_an_opaque_piece_percent": 41, "daylight_through_a_10_nm_film_percent": 20, "width_of_hyperbolic_range_eV": 0.0, "absorption_of_a_small_sphere_in_water_um2_per_um3": {"400 to 700 nm": 11, "700 to 1350 nm": 5.1}, "mean_interband_ε2_from_800_to_2500_nm": 37}, "ground_state": {"method": "r²SCAN", "program": "dft", "energy_above_hull_meV_per_atom": 111, "magnetic_order": "none"}, "notes_on_the_results": {"notes": ["The free electrons' plasma energy is 4.04 eV (4.3 along a, 4.0 along b and 3.9 along c). The plasmon is given for light polarised along a, where the crystal conducts best. That polarisation's ε₁ first rises through zero at 1.10 eV, but with an ε₂ of 22 that is too damped to count as a plasmon. The lowest zero that is sharp, or has little loss, is the plasmon at 14.17 eV.", "For light polarised along a, the ε₂ of the transitions between bands is already over 1 at 0.3 eV, the lowest energy that is looked at, so no onset is given. A clear window, in which it stays under 1 just above the plasmon, is looked for only where the plasmon lies under 5 eV.", "At 633 nm, by axis, ε is 7.0 + 22i along a, 0.15 + 23i along b and −1.5 + 23i along c. Depending on the polarisation, it reflects 51% along a, 56% along b and 57% along c, a contrast of 6 points.", "The absorption of a small sphere of it in water has no strong, clear peak between 0.5 and 5 eV, but rises to 66 μm² per μm³ by 5 eV. The sphere's plasmon needs ε₁ near −3.5 and a small ε₂.", "From 1.10 eV to 2.15 eV, ε₁ is negative for one polarisation and positive for another, and that is the widest of several such stretches. But to count as hyperbolic it has to be larger in size than ε₂ in both, and no such range is 0.05 eV wide. Within that stretch it comes nearest at 1.33 eV, where ε is 4.3 + 19i along a, −6.9 + 31i along b and −4.3 + 37i along c."]}, "run_times": {"this_property": ["r²SCAN single point with independent-particle optics (8 atoms, 480 k-points, 240-point k-mesh for the optics, 85 bands, k·p interpolation between the k-points): 77 s on 4 vCPUs (Intel Xeon)."]}}